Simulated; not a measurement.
{"fragment": "CH3", "formula": "CH3", "covered_by": "CH3*, 14 in the cell, or 10.2 a nm²", "face": "γ-TiAl(110)", "about": "Part of a network of reactions for the thermal atomic layer deposition of TiAl on itself. The slab was cut from the crystal at rev-vdW-DF2's lattice (a = 2.808, c = 4.064 Å), and is 8.4 Å thick, with its lowest 57% of atoms held and Al outermost. Its indices are those of the usual four-atom cell, whose a is √2 times that one. In rev-vdW-DF2 it had the lowest surface energy, by only 1 to 3%, of 8 endings of 5 low-index faces that aren't polar, each in its smallest cell, at chemical potentials midway between those of the film's equilibria with its two neighbouring solids. In rev-vdW-DF2's tests of this slab with Cl, CO and an adatom, a finer k-mesh than the energies' moved an energy of adsorption by up to 0.02 eV (1.3%), a wider cell (where the site was the same) by 0.02 eV (1.4%), and more held layers by 0.09 eV (6.0%), where the percentages are of those energies' mean size. The film is taken to be this form of the crystal, though it may grow in another, or be amorphous. The clean slab has no moment in rev-vdW-DF2, but r²SCAN+rVV10 has a magnetic state that is 5 meV an atom lower, which isn't used.", "method": "Plane-wave PAW DFT in our DFT code. rev-vdW-DF2 made the structures and vibrations, from starts that learned potentials proposed, and r²SCAN+rVV10, optB88-vdW and RPBE are single points on those structures. optB88-vdW is close kin to rev-vdW-DF2, so their agreement shows little. RPBE has no dispersion, so it binds large fragments too weakly, to the slab and to each other. A star marks what is adsorbed. Energies are electronic, with no zero-point energy unless they say so. PET-MAD ran with D3 dispersion. The slab is Al48Ti36, with its lowest 48 atoms held, in a cell of 1.37 nm² by 25 Å, with a dipole correction. Its k-mesh is 2×2 shifted for structures and 3×3 for energies, which are extrapolated from a Gaussian smearing of 0.2 eV. Each energy had a search for lower electronic states. rev-vdW-DF2's also tested for a magnet, and the other methods have spin only where it found one. In a bond or a structure the slab's atoms are marked (s) and the layer's (l), and z is from the slab's highest atom under the layer alone. Atoms count as bonded within 1.22 times the sum of their covalent radii plus 0.1 Å, and hollows of different stacking aren't told apart. Wavenumbers are with the slab held still, so by the reduced mass the stretch of a bond to one of its atoms is too low, by up to about half where that atom is much the lighter. The layer is held still too, so the stretch of a heavy atom's bond to one of its light atoms can be several times too low. The layer's copies are spectators, and whatever the equation names is added to them. Every structure has that same count, which stay whole on the slab but are arranged anew, and its energy is taken against the layer alone, as its own search arranged it, which needn't be the lowest way. What is added can squeeze the spectators into the rest of a small cell, which can cost more than on a wide face at this coverage. Only a metal atom that is added, bare or in a complex, may bond to spectators, and not if one of its ligands is their like. Any other bond to one counts as another species, and so as another step. Whether such a layer would form, or last at a process's temperature, isn't tested here.", "the_layer_alone_in_rev-vdW-DF2": {"copies_by_their_bonds": {"C to 1 Al": 10, "C to 1 Al and 2 Ti; H to 1 Ti (×2)": 4}, "it_rebuilds_the_face": "It moves atoms of the slab by up to about 1.7 Å."}, "known_errors": ["Against 9 binding energies of H, O and small molecules on Ru, Rh and Ir, derived from measurements, the mean absolute error was 0.33 eV (29% of the mean size) in rev-vdW-DF2, 0.49 (43%) in r²SCAN+rVV10, 0.33 (29%) in optB88-vdW and 0.29 (25%) in RPBE. In rev-vdW-DF2, all of them were too strong. RPBE's error is mostly that of NH₃ and two alkanes, which it binds too weakly or not at all. In rev-vdW-DF2, 7 differences between them of over 0.2 eV (0.61 on average) were 25% off, and 100% had the right sign. So rev-vdW-DF2 missed our pass mark (0.2 eV and 25%, with differences under 50% off and 85% right in sign). Trends between faces are barely tested. No measured case had a halogen, a precursor or a large ligand, or was on Mo or a compound.", "That check is of clean faces. Among spectators only two values were checked, water's binding among O on Ru and CO's barrier to burning among O on Rh (with 0.44 of a layer, against the measured 0.5), and the mean absolute error was 0.18 eV (20% of the mean size) in rev-vdW-DF2, 0.33 (37%) in r²SCAN+rVV10, 0.18 (21%) in optB88-vdW and 0.27 (30%) in RPBE. These are too few for a pass.", "A lower arrangement may exist. A fragment that is no step's reactant has seldom had such a start.", "Of 161 random states and tops on covered faces, a search twice as long from another seed found one lower by over 0.1 eV for 29 (18%), by 1.12 eV at most, and only a higher one for 25. It found one for 1 of the 2 that had none.", "In 14 random cases with no spin in the narrower cells, VASP's r²SCAN+rVV10 gave the saddles' heights over their two ends within 0.008 eV of this program's on average (1.0% of their mean size), and 0.04 eV at worst."], "search": "The learned potential PET-MAD relaxed 124 starts, and then 64 changes to the lowest. Some were set aside, as two spectators came within bonding distance (12 starts); one of the slab's atoms left its site (12 starts); a spectator rose out of contact with the slab (9 starts); a spectator broke up (9 starts). Another learned potential relaxed the lowest again. DFT relaxed 3 of the proposed structures.", "reaction": "CH3(g) → CH3*", "its_energy_eV": {"covered": {"rev-vdW-DF2": -1.38, "r²SCAN+rVV10": -1.24, "optB88-vdW": -1.41, "RPBE": -0.63, "range": "0.78 eV, 67% of their mean size (0.17 eV without RPBE)", "signs": "agree"}, "clean": {"rev-vdW-DF2": -1.87, "r²SCAN+rVV10": -1.69, "optB88-vdW": -1.89, "RPBE": -1.57}}, "rise_from_the_clean_face_eV": {"rev-vdW-DF2": 0.49, "r²SCAN+rVV10": 0.44, "optB88-vdW": 0.48, "RPBE": 0.94, "range": "0.50 eV, 85% of their mean size (0.05 eV without RPBE)", "signs": "agree"}, "in_rev-vdW-DF2": {"bonded": "C to 1 Al", "bonded_on_the_clean_face": "C to 1 Al", "bonds_to_the_slab_Å": {"C1–Al(s)": [2.02]}, "own_bonds_Å": {"C1–H2": 1.1, "C1–H3": 1.1, "C1–H4": 1.1}, "bader_charge_e": -0.7, "bader_charges_e": {"C1": -0.65, "H2": -0.03, "H3": -0.01, "H4": -0.02}, "work_function_eV": {"the_layer_alone": 4.55, "with_it": 4.61}, "to_the_nearest_spectators_Å": ["H4–H(l) 2.01", "H3–H(l) 2.08", "H4–H(l) 2.13"], "structure_Å": "C1 0.00 0.00 1.40; H2 -0.52 -0.93 1.65; H3 -0.65 0.82 1.71; H4 0.90 0.04 2.03; Al(s) 0.39 0.17 -0.58; H(l) 2.35 0.23 0.64; H(l) -2.72 1.02 1.57; H(l) 1.43 2.09 1.83"}, "notes_on_the_results": {"doubts": ["CH3*, with the layer, moves an atom of the slab by about 1.75 Å, so it doesn't simply lie on the face as that was cut."]}, "run_times": ["a search for a fragment's layers with the learned potential PET-MAD (172 atoms): 9,040 s on 16 vCPUs (AMD EPYC).", "anneals by molecular dynamics, and relaxations with a learned potential, and not DFT (140 atoms): 114 s on one shared H100.", "relaxations with a learned potential, and not DFT, 2 runs (140 to 144 atoms): 2 s each on one shared H100.", "rev-vdW-DF2 relaxation of a slab in our DFT code, 8 runs (140 to 144 atoms): 107 to 182 s each on 16 vCPUs (AMD EPYC, Intel Xeon).", "rev-vdW-DF2 single point on a slab in our DFT code, with a search for lower electronic states, 5 runs (140 to 144 atoms): 35 to 862 s each on 16 vCPUs (AMD EPYC, Intel Xeon).", "a search for a fragment's poses with the learned potential PET-MAD (88 atoms): 101 s on 16 vCPUs (AMD EPYC).", "a search for a fragment's poses among spectators with the learned potential PET-MAD (144 atoms): 1,629 s on 16 vCPUs (AMD EPYC).", "r²SCAN+rVV10 single point on a slab in our DFT code, with a search for lower electronic states, 3 runs (140 to 144 atoms): 259 to 475 s each on 16 vCPUs (AMD EPYC, Intel Xeon).", "optB88-vdW single point on a slab in our DFT code, with a search for lower electronic states, 3 runs (140 to 144 atoms): 75 to 126 s each on 16 vCPUs (AMD EPYC, Intel Xeon).", "RPBE single point on a slab in our DFT code, with a search for lower electronic states, 3 runs (140 to 144 atoms): 33 to 59 s each on 16 vCPUs (AMD EPYC).", "rev-vdW-DF2 force constants of an adsorbate by finite differences in our DFT code (144 atoms): 527 s on 16 vCPUs (Intel Xeon)."]}